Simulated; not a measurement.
{"formula": "C14H14Cl2Sn", "space_group": "C2/c", "property": "Mössbauer parameters", "of": {"nucleus": "119Sn"}, "method": {"name": "r²SCAN+rVV10", "program": "dft", "known_error": "In our tests its isomer shifts missed 27 measured ones by 0.12 mm/s on average, and its splittings were typically a quarter off, and too large for tin(II)."}, "notes": ["The parameters are for atoms at rest. Velocities are for the γ ray of 23.87 keV. The splitting has the sign of eQVzz, for the excited level's tabulated quadrupole moment Q of −132 mb (Stone, IAEA, INDC(NDS)-0833, 2021).", "The isomer shift is against CaSnO₃ or SnO₂, from the density at the nucleus by a straight line that is fitted to the measured shifts of 27 sites. How well it ranks similar crystals hasn't been tested.", "Spin–orbit coupling is left out, which can move the gradients at and beside Sn. In our tests it moved some heavy elements' by next to nothing, and Bi's in Bi₂Se₃ by over half.", "The remaining notes are on the crystal's structure and ground state.", "In a crystal of molecules, the gap in r²SCAN+rVV10 was typically 35 to 45% narrower than by G₀W₀ in our tests."], "structure": {"cell": {"a": 23.567, "b": 4.702, "c": 11.995, "beta": 92.78}, "sites": [["Sn", "4e", 0, 0.0219, 0.25], ["C", "8f", 0.08, 0.1805, 0.3216], ["C", "8f", 0.1216, 0.0487, 0.848], ["C", "8f", 0.1252, 0.1747, 0.9538], ["C", "8f", 0.1593, 0.1389, 0.7687], ["C", "8f", 0.1659, 0.3808, 0.9802], ["C", "8f", 0.1998, 0.3462, 0.7949], ["C", "8f", 0.2034, 0.4668, 0.9009], ["H", "8f", 0.0676, 0.2963, 0.3952], ["H", "8f", 0.0945, 0.3314, 0.2601], ["H", "8f", 0.0958, 0.1077, 0.0155], ["H", "8f", 0.1572, 0.0426, 0.6862], ["H", "8f", 0.1679, 0.4753, 0.0629], ["H", "8f", 0.229, 0.4131, 0.733], ["H", "8f", 0.2352, 0.3721, 0.4211], ["Cl", "8f", 0.0287, 0.3136, 0.6128]], "relaxed_in": "r²SCAN+rVV10", "starting_structure": "a measured one from the Crystallography Open Database"}, "values": {"sites": {"Sn": {"isomer_shift_mm_per_s": 1.77, "quadrupole_splitting_mm_per_s": 3.31, "Vzz_1e21_V_per_m2": -39.4, "asymmetry": 0.29, "Vzz_axis": "at 20° to its shortest bond (to C)"}}}, "ground_state": {"method": "r²SCAN+rVV10", "program": "dft", "energy_above_hull_meV_per_atom": 138, "magnetic_order": "none"}, "notes_on_the_results": {"notes": ["By Löwdin's projections, Sn's valence shell holds 1.21 s and 1.66 p electrons, of which the p orbital along the axis of Vzz holds 0.68 electrons, and the two across it 0.49 each on average. These counts move charge from anions to cations, so they compare only between sites with like neighbours, and to about 0.03 electron. In our tests an imbalance of under 0.2 electron followed the gradient poorly. In a few test crystals an s electron was worth about +3.6 mm/s of shift, and a p electron −0.4."]}, "run_times": {"this_property": ["r²SCAN+rVV10 single point with electric field gradients (62 atoms, 80 k-points): 19 s on 16 vCPUs (AMD EPYC).", "r²SCAN+rVV10 single point (62 atoms, 80 k-points): 38 s on 16 vCPUs (AMD EPYC).", "Together these used 15 vCPU-minutes."]}}